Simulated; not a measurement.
{"formula": "Ge2ON2", "space_group": "Cmc2_1", "property": "spin–orbit splittings at the band edges", "method": {"name": "r²SCAN with spin–orbit coupling", "program": "dft", "known_error": "In our tests on 11 semiconductors with no atom heavier than tellurium, r²SCAN's split-off energies were typically 5% under the measured ones (in Carrier and Wei, arXiv:cond-mat/0403409), while its gaps are usually too narrow, and its spin splittings have had only one test against measurement (Sakano et al., arXiv:1205.3005)."}, "notes": ["The bands, and so the gap, were made self-consistent with spin–orbit coupling, with no atom moved.", "The remaining notes are on the crystal's structure and ground state.", "A crystal with this formula and space group has been made, but this one began from another, predicted structure, and needn't have the same arrangement of atoms.", "The gap in r²SCAN is typically 20 to 30% too narrow, by our tests."], "caution": "The crystal's structure or ground state is in some doubt; see the notes after the results.", "structure": {"cell": {"a": 3.063, "b": 17.633, "c": 4.84}, "sites": [["Ge", "4a", 0, 0.0574, 0], ["Ge", "4a", 0, 0.2912, 0.3066], ["O", "4a", 0, 0.0337, 0.3534], ["N", "4a", 0, 0.227, 0.6127], ["N", "4a", 0, 0.3901, 0.4238]], "relaxed_in": "r²SCAN", "starting_structure": "a calculated one from the Alexandria database"}, "values": {"r²SCAN_gap_without_the_coupling_eV": 3.08, "r²SCAN_gap_with_the_coupling_eV": 3.08, "valence_top_at": "Γ", "conduction_bottom_at": "Γ", "valence_spin_splitting_meV": 0, "valence_spin_splitting_coefficient_α_eV_Å": "under 0.05", "conduction_spin_splitting_meV": 0, "conduction_spin_splitting_coefficient_α_eV_Å": "under 0.05"}, "ground_state": {"method": "r²SCAN", "program": "dft", "energy_above_hull_meV_per_atom": 34, "magnetic_order": "none"}, "notes_on_the_results": {"notes": ["Without the coupling, neither edge is a threefold level that lies clear of the other bands, so no split-off energy is given.", "Spins at the valence edge: the band's two branches lie within 1 meV of each other. Near Γ they have no splitting that is linear in k, or one with a coefficient under 0.05 eV Å. The fit gives about 0.006, which is too small to be resolved here.", "Spins at the conduction edge: the band's two branches lie within 1 meV of each other. Near Γ they have no splitting that is linear in k, or one with a coefficient under 0.05 eV Å.", "The remaining notes are on the crystal's structure and ground state.", "The crystal's relaxation moved far from the starting structure.", "Another structure of this formula, a measured one (COD 1001224) in space group Cmc2_1 too but with its atoms arranged differently, lies 30 meV per atom below the crystal."]}, "run_times": {"this_property": ["r²SCAN+SOC single point with band energies (10 atoms, 80 k-points, with a search for the band edges over many further k-points): 18 s on 16 vCPUs (AMD EPYC)."]}}